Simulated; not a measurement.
{"material": "amorphous As₂₃Ge₂₁Te₅₆", "family": "selector and phase-change alloys", "design": {"base": "Te", "second": "As", "second_percent": 23, "third": "Ge", "third_percent": 21, "fourth": null, "fourth_percent": 0}, "nominal_atomic_percent": {"As": 23.0, "Ge": 21.0, "Te": 56.0}, "method": "One cell of this glass, which learned potentials quenched from the melt and DFT then relaxed. One cell's values scatter about the glass's. The melts were cooled under a load, which was chosen to bring six trial glasses near their measured densities. So fast a quench leaves more disorder than a real glass has, and the composition may really crystallise or unmix. VASP then calculated the cells in r²SCAN+rVV10 at one k-point, without spin. A cell counts as relaxed if no force is over 0.15 eV/Å. A learned potential proposes how the ions follow a strain or a field, and directions in which it slides are pinned. That can leave one cell's modulus a fifth too high. The moduli are Voigt's averages, an upper bound. Neighbours are counted within 0.4 Å of the sum of their covalent radii but not across four-membered rings, and their means are over the atoms. The mean bond length averages each kind of bond's median. The formation energy is from the elements' crystals and molecules, whose runs had their own cutoff and k-meshes, with no correction. The electrons' responses are plain r²SCAN's. The spectrum is of independent electrons on a finer mesh, with the empty bands raised by HSE06's shift. Tauc's line is fitted where α is 100,000 to 400,000 per cm. The index is at 1550 nm, from that spectrum alone. The index leaves out the defects' absorption, below the Tauc gap or under 0.25 eV in r²SCAN. A nearly gapless cell's index can be a fifth from the others'.", "check_against_measurements": {"summary": "Against measurements on chalcogenide films and glasses, this method's mean error, and its root-mean-square error in a change, were: density 3% low and 4% (32 cases, and 1 with no value); Young's modulus 14% low and 20% (32 cases); index 7% high and 11% (18 cases); dielectric constant κ 4% high and 24% (8 cases, and 2 with no value); Tauc gap 22% low and 29% (27 cases). Over amorphous materials of all sorts, they were 1% high and 2% for 50 bond lengths, and 1% high and 13% for 53 coordination numbers. Between like materials the Tauc gap did no better than predicting no change. There were too few cases to judge dielectric constant κ. No formation energy or thermal conductivity was compared.", "properties": {"density": {"bar": "met", "least_change_taken_as_resolved": "10%"}, "Young's modulus": {"bar": "missed, with an error in a change of 20%, against a bar of 13% and 44% for predicting no change", "least_change_taken_as_resolved": "22%"}, "refractive index": {"bar": "missed, with an error in a change of 11%, against a bar of 3.5% and 22% for predicting no change", "least_change_taken_as_resolved": "13%"}, "mean bond length": {"bar": "missed, with an error in a change of 2.7% among films, against a bar of 2% and 22% for predicting no change", "least_change_taken_as_resolved": "4%"}, "mean coordination number": {"bar": "missed, with an error in a change of 13% (15% among films), against a bar of 10% and 69% for predicting no change", "least_change_taken_as_resolved": "17%"}}, "failed": {"Tauc gap, between like materials": "an error in a change of 29%, against a bar of 9% and 24% for predicting no change"}}, "atoms_in_the_cell": {"As": 22, "Ge": 20, "Te": 54}, "density_g_per_cm3": 5.294, "youngs_modulus_gpa": 24.403, "mean_coordination": 2.625, "mean_bond_length_angstrom": 2.625, "formation_energy_ev_per_atom": 0.07, "static_dielectric_constant": 24.167, "refractive_index": 4.373, "tauc_gap_ev": 0.609, "bulk_modulus_gpa": 16.301, "shear_modulus_gpa": 9.757, "electronic_dielectric_constant": 15.576, "hse06_gap_between_levels_at_gamma_ev": 0.933, "failures": [], "structure_from_the_learned_potential": {"cubic_cell_side_angstrom": 14.585, "positions_angstrom": {"As": [[1.03, 6.31, 2.429], [14.071, 10.874, 4.942], [2.744, 6.116, 8.069], [14.374, 11.82, 13.069], [0.455, 12.013, 6.884], [7.74, 7.461, 3.594], [13.365, 5.334, 2.594], [12.427, 0.288, 0.25], [1.896, 4.641, 9.865], [4.377, 4.884, 6.695], [2.183, 12.491, 12.842], [10.661, 9.544, 8.714], [6.549, 3.298, 13.135], [9.276, 6.779, 5.395], [8.484, 2.996, 5.108], [7.889, 4.964, 6.425], [10.489, 3.778, 3.91], [12.113, 6.935, 13.434], [5.053, 14.534, 11.437], [14.124, 4.156, 4.611], [14.395, 0.335, 5.778], [12.596, 8.864, 10.191]], "Ge": [[9.659, 1.472, 8.475], [6.751, 1.72, 11.262], [4.882, 11.537, 1.014], [12.731, 9.952, 1.034], [6.395, 6.708, 12.919], [8.096, 12.105, 7.994], [9.314, 8.2, 1.835], [3.272, 11.818, 4.882], [7.001, 0.185, 0.519], [13.892, 3.692, 0.796], [5.4, 0.446, 7.971], [7.556, 5.548, 2.086], [13.681, 1.842, 3.955], [14.575, 7.14, 13.391], [8.017, 8.413, 6.743], [3.133, 3.02, 5.675], [11.352, 12.874, 7.503], [3.283, 2.58, 10.033], [6.14, 10.002, 3.958], [1.249, 2.002, 6.902]], "Te": [[3.132, 13.562, 1.169], [8.242, 14.516, 6.867], [13.436, 11.737, 8.905], [3.515, 10.006, 2.984], [2.498, 10.376, 7.005], [2.352, 11.66, 10.312], [4.964, 1.239, 5.433], [8.639, 13.387, 1.993], [3.978, 6.627, 11.944], [3.327, 10.286, 13.753], [6.37, 13.1, 13.188], [11.744, 6.43, 10.94], [9.374, 4.136, 8.455], [11.921, 2.818, 13.922], [7.684, 8.968, 12.55], [5.432, 8.528, 6.226], [8.963, 10.711, 5.914], [8.494, 2.213, 14.492], [5.762, 12.525, 4.907], [14.213, 7.952, 8.302], [8.079, 5.014, 11.931], [4.002, 6.261, 4.444], [5.537, 11.733, 8.313], [0.544, 1.554, 1.75], [9.712, 11.647, 10.038], [12.973, 8.545, 5.835], [11.202, 1.27, 3.421], [0.993, 8.345, 11.411], [1.638, 13.842, 4.102], [13.278, 14.159, 12.429], [3.351, 1.708, 12.481], [8.673, 7.865, 9.197], [11.043, 9.797, 3.005], [2.421, 0.492, 8.678], [11.447, 9.487, 13.408], [12.12, 0.785, 8.204], [1.122, 4.799, 13.834], [5.772, 3.073, 9.185], [4.911, 10.761, 10.984], [10.317, 13.274, 14.342], [0.441, 8.56, 1.03], [9.22, 0.92, 10.973], [4.594, 7.503, 9.367], [9.763, 5.853, 0.744], [6.626, 3.466, 3.334], [12.193, 12.657, 4.736], [2.742, 3.892, 3.217], [7.693, 9.861, 0.557], [5.437, 6.258, 0.723], [4.821, 1.121, 1.585], [14.097, 12.192, 1.098], [11.95, 4.328, 6.042], [14.535, 3.709, 8.401], [1.191, 7.417, 4.852]]}}, "structure_relaxed_by_dft": {"cubic_cell_side_angstrom": 14.634, "positions_angstrom": {"As": [[1.007, 6.323, 2.453], [13.997, 10.81, 4.926], [2.769, 6.136, 8.057], [14.433, 11.752, 13.174], [0.474, 11.989, 6.755], [7.617, 7.443, 3.563], [13.345, 5.365, 2.562], [12.495, 0.235, 0.192], [1.875, 4.697, 9.862], [4.409, 4.903, 6.681], [2.196, 12.459, 12.867], [10.748, 9.666, 8.775], [6.527, 3.281, 13.22], [9.304, 6.829, 5.282], [8.464, 3.004, 5.073], [7.926, 5.009, 6.406], [10.457, 3.792, 3.823], [12.116, 6.976, 13.572], [5.036, 14.589, 11.403], [14.072, 4.187, 4.611], [14.404, 0.328, 5.744], [12.68, 8.946, 10.275]], "Ge": [[9.748, 1.515, 8.524], [6.74, 1.753, 11.285], [4.919, 11.61, 0.999], [12.77, 9.983, 1.134], [6.417, 6.703, 12.926], [8.183, 12.226, 8.193], [9.258, 8.189, 1.832], [3.35, 11.838, 4.787], [6.995, 0.177, 0.554], [13.943, 3.696, 0.773], [5.407, 0.522, 8.017], [7.538, 5.521, 2.046], [13.69, 1.862, 3.938], [14.589, 7.142, 13.445], [8.141, 8.477, 6.742], [3.104, 3.056, 5.677], [11.445, 12.958, 7.563], [3.275, 2.64, 10.041], [6.315, 10.114, 4.139], [1.215, 2.036, 6.865]], "Te": [[3.073, 13.584, 1.116], [8.29, 14.612, 6.95], [13.579, 11.785, 8.882], [3.772, 9.919, 2.97], [2.571, 10.409, 6.927], [2.405, 11.638, 10.316], [4.973, 1.262, 5.447], [8.661, 13.365, 1.967], [3.992, 6.576, 11.964], [3.398, 10.27, 13.769], [6.314, 13.189, 13.213], [11.739, 6.53, 11.047], [9.391, 4.173, 8.477], [12.031, 2.77, 13.903], [7.712, 8.985, 12.587], [5.542, 8.583, 6.33], [9.028, 10.853, 6.043], [8.504, 2.203, 14.562], [5.812, 12.677, 4.88], [14.308, 8.003, 8.397], [8.112, 4.962, 12.01], [4.006, 6.318, 4.449], [5.61, 11.92, 8.407], [0.58, 1.621, 1.775], [9.829, 11.669, 10.225], [12.983, 8.509, 5.979], [11.206, 1.288, 3.328], [0.985, 8.367, 11.492], [1.662, 13.866, 4.082], [13.296, 14.054, 12.426], [3.345, 1.704, 12.491], [8.844, 7.866, 9.177], [11.104, 9.586, 3.09], [2.452, 0.542, 8.645], [11.474, 9.54, 13.559], [12.22, 0.778, 8.397], [1.109, 4.817, 13.862], [5.776, 3.186, 9.25], [4.983, 10.844, 11.061], [10.351, 13.347, 14.362], [0.441, 8.605, 1.053], [9.21, 0.938, 11.012], [4.485, 7.623, 9.447], [9.778, 5.842, 0.724], [6.559, 3.455, 3.326], [12.209, 12.717, 4.85], [2.716, 3.959, 3.201], [7.684, 9.913, 0.515], [5.427, 6.287, 0.684], [4.819, 1.072, 1.661], [14.195, 12.204, 1.151], [11.874, 4.279, 5.996], [14.559, 3.72, 8.432], [1.218, 7.363, 4.879]]}}, "run_times": ["melt and quench on a learned NEP in LAMMPS, and an anneal on PET-MAD-S 1.6, 6 runs (96 to 104 atoms): 1,003 to 1,110 s each on 4 vCPUs (AMD EPYC).", "r²SCAN+rVV10 relaxation in VASP, 6 runs (96 to 104 atoms): 494 to 2,407 s each on 16 vCPUs (AMD EPYC, Intel Xeon).", "r²SCAN response to a field in VASP, 3 runs (96 to 104 atoms): 2,571 to 6,549 s each on 16 vCPUs (AMD EPYC).", "r²SCAN+rVV10 force constants in VASP, 3 runs (96 to 104 atoms): 542 to 921 s each on 16 vCPUs (AMD EPYC).", "r²SCAN+rVV10 elastic constants in VASP, 6 runs (96 to 104 atoms): 681 to 1,745 s each on 16 vCPUs (AMD EPYC).", "HSE06 levels in VASP, 4 runs (96 to 104 atoms): 164 to 251 s each on 16 vCPUs (AMD EPYC, Intel Xeon).", "r²SCAN optical spectrum in VASP, 4 runs (96 to 104 atoms): 372 to 915 s each on 16 vCPUs (AMD EPYC, Intel Xeon).", "r²SCAN response to a field in VASP, with no result: 77 s on 16 vCPUs (Intel Xeon)."]}